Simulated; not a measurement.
{"formula": "In2TeS2", "space_group": "I4_1md", "property": "vacancy", "of": {"defect": "S vacancy", "charge": 0}, "method": {"name": "r²SCAN+rVV10 supercell, relaxed in a fixed cell", "program": "dft", "known_error": "In 25 pure metals the vacancy's energy was 0.3 eV from the measured one on average and up to 1.1 eV off, and five vacancies other than O's in compounds with a gap were 0.2 to 1.1 eV too low; no alloy or metallic compound was checked, and of magnetic compounds only two oxides, whose O vacancies were 0.3 and 0.9 eV too high."}, "notes": ["It is in a supercell of 60 atoms that repeats every 13.1 Å.", "In the compound the chemical potential of S is at most its element's, and wherever it is lower, the vacancy costs less by as much.", "Only the neutral defect was calculated, though in a crystal with a gap a charged one may cost less.", "The values leave out spin–orbit coupling.", "The remaining notes are on the crystal's structure and ground state.", "The gap in r²SCAN+rVV10 is typically 20 to 30% too narrow, by our tests."], "structure": {"cell": {"a": 7.53, "c": 10.926}, "sites": [["In", "8b", 0, 0.2286, 0], ["Te", "4a", 0, 0, 0.5843], ["S", "8b", 0, 0.2555, 0.2255]], "relaxed_in": "r²SCAN+rVV10", "starting_structure": "a calculated one, made by putting other elements into a structure from the Materials Project or the Crystallography Open Database and relaxing it with the learned potential PET-OMat"}, "values": {"formation_energy_with_its_atom_put_in_its_element_eV": 2.02, "the_same_with_no_atom_moved_eV": 2.93, "element_as": "orthorhombic S₈ (space group Fddd)", "change_of_net_moment_muB": 0.0}, "ground_state": {"method": "r²SCAN+rVV10", "program": "dft", "energy_above_hull_meV_per_atom": 35, "magnetic_order": "none"}, "notes_on_the_results": {"notes": ["Relaxing moves the nearest atoms: 3 In by between 0.53 Å inwards and 1.26 Å outwards. The distances that shorten by 0.4 Å or more, to under 3.6 Å, are 1 In–In from 3.82 to 2.84 Å and 1 In–Te from 4.38 to 3.05 Å.", "The crystal's gap in r²SCAN+rVV10 is 2.01 eV, and the vacancy leaves no level deep in it, and no free electrons or holes. Its filled levels lie up to about 0.2 eV above the valence band, so any electrons that it frees lie there or lower.", "A learned potential (PET-OMat) gave DFT its first guess, and found no other low minimum by pushing the atoms around this vacancy. From the undistorted crystal, DFT reached the same energy."]}, "run_times": {"this_property": ["The learned potential PET-OMat, relaxations of a supercell with a vacancy (59 atoms, 1 defect position): 81 s on 16 vCPUs (AMD EPYC).", "r²SCAN+rVV10 relaxation in a fixed cell, 3 runs (8 k-points): from 55 s (60 atoms, 5 steps) to 2.2 min (59 atoms, 15 steps) on 16 vCPUs (AMD EPYC), summing to 4.4 min.", "r²SCAN+rVV10 single point, 6 runs (59 atoms, 8 k-points): from 27 s to 79 s (spin-polarised) on 16 vCPUs (AMD EPYC), summing to 5.4 min.", "r²SCAN+rVV10 single point, 2 runs (10 atoms, 48 k-points): 15 to 16 s each on 4 vCPUs (AMD EPYC).", "Together these used 3.0 vCPU-hours.", "Its runs, timed or not, include those on the perfect crystal, but not any shared ones behind its element's energy."]}}